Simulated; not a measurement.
{"formula": "Sr10MgRu4O20", "space_group": "I4/m", "property": "magnetic ordering temperature, exchange couplings and magnons", "method": {"name": "r²SCAN linear response, with a classical Monte Carlo", "program": "The DFT code and UppASD 6.0.2", "known_error": "On insulators it came within a fifth of the measured ordering temperature for 10 of 16 in our first test, but within a quarter for only 3 of 11 in a second, where it gave 0.5 to 5 times the measured one."}, "notes": ["These values belong to the calculated collinear order, which may well not be the real one, and another order would have others.", "The spins are turned slightly, with all the electrons free to relax, and the energy is mapped on E = −Σ J e·e over pairs of unit vectors, so a positive J favours parallel spins.", "The response is on a k-mesh of 64 points, with 362 empty bands and a smearing of 0.05 eV.", "Moments on 4d and 5d elements, here Ru, often shrink when they're turned far, which this model leaves out. Of the insulators on which we first tested this response against measurement, only one had such spins.", "The Curie–Weiss temperature is much rougher than an ordering temperature, and can have the wrong sign where couplings compete.", "A coupling's neighbours are the number of such pairs that an atom of its first site has, on average.", "With the same couplings, quantum spins S would have mean-field and Curie–Weiss temperatures (S + 1)/S times as large as these classical ones.", "An element's sites are numbered as they come in the structure.", "The remaining notes are on the crystal's structure and ground state.", "r²SCAN can choose the wrong magnetic order, or give one to a crystal that really has none."], "caution": "Some of these results are doubtful; see the notes after them.", "structure": {"cell": {"a": 8.677, "c": 12.734}, "sites": [["Sr", "4e", 0, 0, 0.3535], ["Sr", "16i", 0.0971, 0.2926, 0.1468], ["Mg", "2a", 0, 0, 0], ["Ru", "8h", 0.199, 0.6006, 0], ["O", "4c", 0, 0.5, 0], ["O", "4e", 0, 0, 0.1662], ["O", "8h", 0.1009, 0.7923, 0], ["O", "8h", 0.2988, 0.3991, 0], ["O", "16i", 0.1016, 0.2988, 0.3399]], "relaxed_in": "r²SCAN", "starting_structure": "a guess, made by putting other elements into another crystal's structure, and relaxing or resizing it with learned potentials"}, "values": {"neel_temperature_K": 177, "mean_field_temperature_K": 361, "curie_weiss_temperature_K": -199, "model_keeps_the_order": true, "magnon_bandwidth_meV": null, "mean_spins_with_what_they_induce_μB": {"Ru": 2.21}, "chief_couplings": [{"pair": "Ru–Ru", "distance_Å": 3.87, "neighbours": 1, "spins": "parallel", "J_meV": 11.3}, {"pair": "Ru–Ru", "distance_Å": 3.89, "neighbours": 2, "spins": "opposed", "J_meV": -24.1}, {"pair": "Ru–Ru", "distance_Å": 5.48, "neighbours": 2, "spins": "opposed", "J_meV": -3.2}, {"pair": "Ru–Ru", "distance_Å": 5.51, "neighbours": 1, "spins": "parallel", "J_meV": 8.9}, {"pair": "Ru–Ru", "distance_Å": 6.93, "neighbours": 4, "spins": "opposed", "J_meV": 0.2}, {"pair": "Ru–Ru", "distance_Å": 6.93, "neighbours": 2, "spins": "parallel", "J_meV": 0.12}, {"pair": "Ru–Ru", "distance_Å": 7.76, "neighbours": 2, "spins": "opposed", "J_meV": -10.2}, {"pair": "Ru–Ru", "distance_Å": 8.67, "neighbours": 7, "spins": "29% opposed", "J_meV": {"from": -0.9, "to": 1.6}}, {"pair": "Ru–Ru", "distance_Å": 11.66, "neighbours": 1, "spins": "parallel", "J_meV": 2.1}]}, "ground_state": {"method": "r²SCAN", "program": "dft", "energy_above_hull_meV_per_atom": 0, "magnetic_order": "antiferromagnetic"}, "notes_on_the_results": {"notes": ["With all its spins parallel, the crystal lies 35 meV per spin above this order in r²SCAN, which is far less than in the model. So its spins don't follow the model, and none of these values can be relied on.", "In this calculation it is an insulator, with a gap of 0.40 eV. That is judged on a k-mesh, between whose points so narrow a gap may close. The moments on O1 (0.20 μB) and O3 (0.17 μB) count as induced, and not as spins.", "All of one atom's couplings add up to: Ru +92.6 meV. In such a sum each counts as positive where it favours this order. The model fades them out between 7 and 14 Å, and each sum is of the faded ones, though the chief couplings are given whole. In the model, parallel spins lie 72 meV per spin above this order, with the structure held.", "Cooled in UppASD, the model ends in another collinear order, 0.33 meV per spin below this order. That gain is only 0.7% of the cooled state's energy. In that state the Ru–Ru pairs at 6.93 Å that are opposed in this order have a mean cosine of +1.00, and the Ru–Ru pairs at 6.93 Å that are parallel in this order have a mean cosine of −1.00. It differs only in how its layers are stacked, so it counts as the same.", "In one direction its order has next to no stiffness, since its layers or chains are hardly coupled or since couplings cancel, and a lone layer or chain of such spins never quite orders. So the Monte Carlo's figure is only an estimate: the temperature at which the order spreads across the finite sample that was simulated, or across one of its layers. Whether and where the real crystal orders would depend on its anisotropy and on quantum fluctuations, which are left out.", "Since this order isn't stable in the model, it has no magnons.", "The remaining notes are on the crystal's structure and ground state.", "Against the structure on which the magnetic orders were first compared, the lowest one's relaxation strains the crystal by up to 1.1%.", "Without a U, the gap in r²SCAN of a compound with moments on an open d shell can be several times too narrow.", "The ground state leaves out spin–orbit coupling, which is strong on Ru, and can change or remove the moments, and with them the order and any gap."]}, "run_times": {"this_property": ["r²SCAN single point (35 atoms, 3×3×3 k-mesh, spin-polarised, light settings): 15 s on 16 vCPUs (AMD EPYC).", "r²SCAN single point with exchange couplings (35 atoms, 4×4×4 k-mesh, spin-polarised): 19 min on 16 vCPUs (AMD EPYC).", "UppASD, classical Heisenberg Monte Carlo temperature scan with the model's ground state (4 spins and 192 couplings per cell, supercells of some thousands of spins): 78 s on 16 vCPUs (AMD EPYC).", "Together these used 5.4 vCPU-hours."]}}